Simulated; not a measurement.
{"formula": "Y3Mg3Pt2Ag", "space_group": "P-62m", "property": "electric field gradients and quadrupole couplings", "method": {"name": "r²SCAN", "program": "dft", "known_error": "These runs use's own PAW data, which differ from the ground state's."}, "notes": ["The gradients are for atoms at rest. Vzz is the tensor's principal value of largest size. A coupling is the size of eQVzz/h, for the isotope's tabulated quadrupole moment Q (Stone, IAEA, INDC(NDS)-0833, 2021).", "Spin–orbit coupling is left out, which can move the gradients at and beside Pt. In our tests it moved some heavy elements' by next to nothing, and Bi's in Bi₂Se₃ by over half.", "We haven't compared a gradient at Pt with measurement, so the known error doesn't cover it."], "caution": "Some of these results are doubtful; see the notes after them.", "values": {"sites": {"Y": {"Vzz_1e21_V_per_m2": 4.8, "asymmetry": 0.38}, "Mg": {"Vzz_1e21_V_per_m2": 0.28, "asymmetry": 0.6, "isotope": "25Mg", "quadrupole_coupling_size_MHz": 1.36, "highest_NQR_line_MHz": 0.383}, "Pt": {"Vzz_1e21_V_per_m2": 21.0, "asymmetry": 0.0, "Vzz_axis": "along c"}, "Ag": {"Vzz_1e21_V_per_m2": 2.8, "asymmetry": 0.0}}}, "structure": {"cell": {"a": 7.507, "c": 4.023}, "sites": [["Y", "3f", 0.4199, 0, 0], ["Mg", "3g", 0.7488, 0, 0.5], ["Pt", "2d", "1/3", "2/3", 0.5], ["Ag", "1a", 0, 0, 0]], "relaxed_in": "r²SCAN", "starting_structure": "a calculated one from the Open Quantum Materials Database"}, "ground_state": {"method": "r²SCAN", "program": "dft", "energy_above_hull_meV_per_atom": 8, "magnetic_order": "none"}, "notes_on_the_results": {"notes": ["By Löwdin's projections in the DFT code, Pt's d orbitals hold 9.16 electrons, and dxy + dx²−y² − (dxz + dyz)/2 − dz² is +0.03, with z along the axis of Vzz. These counts move charge from anions to cations, so they compare only between sites with like neighbours, and to about 0.03 electron. A positive imbalance makes Vzz more positive, but uneven p orbitals, which aren't counted, often outweigh it.", "The gradient at Pt is what is left of large parts that cancel.", "At Y, Mg and Ag, a coarser mesh of k-points may change the gradient by up to a quarter, or by 0.04 × 10²¹ V/m² where it is small."]}, "run_times": {"this_property": ["r²SCAN single point with electric field gradients (9 atoms, 2,420 k-points): 3.4 min on 4 vCPUs (Intel Xeon).", "r²SCAN single point with electric field gradients on a coarser k-mesh as a check (9 atoms, 1,296 k-points): 94 s on 4 vCPUs (Intel Xeon).", "r²SCAN single point (9 atoms, 588 k-points): 29 s on 4 vCPUs (AMD EPYC).", "Together these used 22 vCPU-minutes."]}}